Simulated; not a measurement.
{"formula": "MoSeS", "space_group": "R3m", "property": "point defect", "of": {"defect": "Se on S's site"}, "method": {"name": "r²SCAN+rVV10 supercell at one k-point, searched from several starting structures in PBEsol, corrected for its size, and set against HSE06's band edges", "program": "VASP 6.6.1, with our DFT code for the band edges and the permittivity, and pydefect 0.10.1 for the correction", "known_error": "This sort of defect wasn't checked systematically, but donors' levels deeper than 0.1 eV were 0.4 eV from measured ones on average, and anion vacancies' 0.6 eV; formation energies were 0.5 eV off for Schottky and Frenkel pairs, nearly all in halides, and a like calculation of neutral oxygen vacancies was 0.8 eV off."}, "notes": ["Charges from +2 to −2 were calculated, in a supercell of 48 atoms whose images lie 9.8 Å apart. There, at one mean-value k-point, away from Γ, VASP relaxed eleven defect structures with PBEsol, and then, with r²SCAN+rVV10, the best at each charge that the defect held. A relaxation stops, often at its first step in the second functional, once it is predicted to gain under 4 meV more in the first or 8 meV in the second, and that gain is counted. One that runs out of steps may have up to 50 meV left. The size correction (after Kumagai and Oba) uses a static permittivity of 6.6 to 16.0 by axis.", "An electron that might trap itself beside it wasn't sought. Only the nearest neighbours are listed, so longer bonds may be left out."], "caution": "The crystal's structure or ground state is in some doubt; see the notes after the results.", "structure": {"cell": {"a": 3.241, "c": 19.07}, "sites": [["Mo", "3a", 0, 0, 0], ["Se", "3a", 0, 0, 0.2447], ["S", "3a", 0, 0, 0.4131]], "relaxed_in": "r²SCAN+rVV10", "starting_structure": "a calculated one from the Open Quantum Materials Database"}, "values": {"host_band_gap_eV": 1.38, "stable_charges": [0], "transition_levels": [], "formation_energy_with_fermi_level_at_valence_band_top_eV": {"0": 0.01}, "formation_energy_with_fermi_level_in_mid_gap_eV": 0.01, "growth_for_these_energies": {"favours_the_defect": "most", "chemical_potentials_from_elements_at_0_K_eV": {"Se": 0.0, "S": -0.35}, "in_equilibrium_with": ["the phases into which the crystal would decompose, in its place", "solid Mo₃Se₄S₂ from our own calculations"]}}, "ground_state": {"method": "r²SCAN+rVV10", "program": "our DFT code", "energy_above_hull_meV_per_atom": 7, "magnetic_order": "none"}, "notes_on_the_results": {"notes": ["Aligned by the mean electrostatic potential, HSE06's valence-band top lies 0.24 eV below r²SCAN+rVV10's, and its conduction-band bottom 0.19 eV above r²SCAN+rVV10's, whose gap is 0.94 eV with the supercell's settings. Unless it is said below, a deep level stays put while those edges move, so its depth changes by that edge's shift.", "The defect is neutral at every Fermi level, with no level in the gap.", "At a charge of 0, it has 3 Mo at 2.53 Å, where S had 3 Mo at 2.41 Å.", "These energies put the crystal 7 meV per atom above its competing phases of other formulas, which is within the functional's error, so it is taken as level with them, which narrows the chemical potentials' range or fixes them.", "The remaining notes are on the crystal's structure and ground state.", "At its size, the gap in r²SCAN+rVV10 is typically 20 to 40% too narrow, by our tests, and can be under half the real one."]}, "run_times": {"this_property": ["Our DFT code, r²SCAN single point, 2 runs (3 atoms): 3 s (196 k-points) and 4 s (722 k-points) on 4 vCPUs (AMD EPYC).", "Our DFT code, r²SCAN single point with band energies, 3 runs (3 atoms): from 4 s (196 k-points, bands at 37 k-points) to 6 s (432 k-points, bands at 4 k-points) on 4 vCPUs (AMD EPYC), summing to 16 s.", "Our DFT code, HSE06 single point with band energies (3 atoms, 432 k-points, bands at 3 k-points): 39 s on 16 vCPUs (AMD EPYC).", "Our DFT code, r²SCAN DFPT Γ-point phonons, permittivity and Born charges with their ground state (3 atoms, 338 k-points, further k-points of its own for the field's response): 28 s on 4 vCPUs (AMD EPYC).", "pydefect, finite-size charge corrections, 10 runs: 2 to 3 s each on 4 vCPUs (AMD EPYC), summing to 23 s.", "Its runs, timed or not, include those on the perfect crystal, and any on an element, but not those behind its hull of competing phases."]}}